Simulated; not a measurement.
{"formula": "LaRh2PtB", "space_group": "P4/mmm", "property": "relaxed structure and formation energy", "method": {"name": "r²SCAN", "program": "our DFT code", "known_error": "On alloys and other crystals with few anions or none in our tests, it missed measured formation enthalpies by 0.05 eV per atom and volumes by 1.5% on average. Its competing phases and elements may have used any of our builds. Put on one zero, their energies agreed within 0.13 meV per atom in nine of ten, but about one magnetic run in fifty ended in another state."}, "notes": ["A learned potential took the relaxation's first steps, and DFT finished it. No distortion of lower symmetry was looked for, except any that an order of spins or orbitals brings, so the crystal may be unstable against one.", "The values with spin–orbit coupling rest on a further run, with no atom moved. All the others leave it out. In our tests on six compounds, our DFT code and VASP differed by 0.01 eV per atom on average in the coupling's effect on the formation energy.", "The hull is built from a list of measured and predicted phases of these elements, in the same method. Most of those were relaxed by a learned potential and then loosely by DFT, which in a few left the potential's cell as it was.", "In our tests the cohesive energies of 22 transition metals missed by 0.4 eV per atom on average, and a compound carries its elements' errors in proportion.", "The states at the Fermi level are averaged over about 0.1 eV.", "The formation energy is relative to double hcp La, fcc Rh, fcc Pt and α-rhombohedral B.", "Our list of phases has no other structure of this formula, so none was compared."], "values": {"formation_energy_eV_per_atom": -0.801, "energy_above_hull_meV_per_atom": 44, "cohesive_energy_eV_per_atom": 6.14, "band_gap_eV": 0.0, "states_at_fermi_level_per_eV_per_atom": 0.13, "unenhanced_sommerfeld_coefficient_mJ_per_K2_per_mol_of_atoms": 0.3, "density_g_per_cm3": 11.52, "volume_Å3_per_atom": 15.87, "magnetic_order": "none", "formation_energy_with_spin_orbit_eV_per_atom": -0.786, "band_gap_with_spin_orbit_eV": 0.0, "states_at_fermi_level_with_spin_orbit_per_eV_per_atom": 0.13, "dimensions_of_bonding": 3, "is_polar": false, "nearest_neighbours_Å": {"Pt–B": 2.13, "Rh–B": 2.16, "La–Rh": 3.03}, "neighbours": {"La": "8 Rh at 3.03 Å and 4 Pt at 3.05 Å [cuboctahedron]", "Rh": "2 B at 2.16 Å (180° apart), 4 La at 3.03 Å, 4 Pt at 3.03 Å and 4 Rh at 3.05 Å", "Pt": "2 B at 2.13 Å (180° apart), 8 Rh at 3.03 Å and 4 La at 3.05 Å", "B": "2 Pt at 2.13 Å and 4 Rh at 2.16 Å [BPt₂Rh₄ octahedron]"}, "lowest_mixture_of_other_formulas": [{"formula": "La2Rh9B6", "space_group": "P6/mmm", "share_of_atoms": 0.378, "formation_energy_eV_per_atom": -0.709, "structure_is_from": "the Materials Project"}, {"formula": "LaRh3B", "space_group": "Pm-3m", "share_of_atoms": 0.333, "formation_energy_eV_per_atom": -0.733, "structure_is_from": "the Materials Project"}, {"formula": "La7Pt16", "space_group": "I-42m", "share_of_atoms": 0.281, "formation_energy_eV_per_atom": -1.148, "structure_is_by_analogy": true}, {"formula": "La3Pt4", "space_group": "R-3", "share_of_atoms": 0.008, "formation_energy_eV_per_atom": -1.23, "structure_is_from": "the Materials Project"}], "energy_above_that_mixture_meV_per_atom": 44}, "structure": {"cell": {"a": 4.319, "c": 4.255}, "sites": [["La", "1a", 0, 0, 0], ["Rh", "2e", 0, 0.5, 0.5], ["Pt", "1c", 0.5, 0.5, 0], ["B", "1d", 0.5, 0.5, 0.5]], "relaxed_in": "r²SCAN", "before_relaxation": {"source": "a calculated one from the Open Quantum Materials Database", "space_group": "P4/mmm", "cell": {"a": 4.339, "c": 4.279}, "sites": [["La", "1a", 0, 0, 0], ["Rh", "2e", 0, 0.5, 0.5], ["Pt", "1c", 0.5, 0.5, 0], ["B", "1d", 0.5, 0.5, 0.5]]}}, "notes_on_the_results": {"notes": ["No lower state came from starting with parallel spins.", "Its electrons could fill whole bands, but these overlap the next by at least 1.38 eV."]}, "run_times": {"relaxation_and_ground_state": ["The learned potential PET-MAD, first guess at the structure, which DFT may not use (5 atoms): 8 s on 4 vCPUs (Intel Xeon).", "Our DFT code, r²SCAN single point, 5 runs (5 atoms): from 7 s (392 k-points, light settings) to 12 s (1,024 k-points) on 4 vCPUs (AMD EPYC), summing to 49 s.", "Our DFT code, r²SCAN relaxation (5 atoms, 432 k-points, 4 steps): 13 s on 4 vCPUs (AMD EPYC).", "Our DFT code, r²SCAN single point with band energies (5 atoms, 588 k-points, bands at 258 k-points): 13 s on 4 vCPUs (AMD EPYC).", "Our DFT code, r²SCAN single point with density of states (5 atoms, 250 k-points, 2,000-point k-mesh for the density of states): 16 s on 4 vCPUs (AMD EPYC).", "Our DFT code, r²SCAN+SOC single point with density of states (5 atoms, 250 k-points, 2,000-point k-mesh for the density of states): 9 s on 16 vCPUs (AMD EPYC).", "Together these used 9.0 vCPU-minutes."]}}